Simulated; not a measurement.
{"formula": "InSiSe3", "space_group": "P-31m", "property": "point defect", "of": {"defect": "N on Se's site"}, "method": {"name": "HSE06 supercell at one k-point, with the atoms held where r²SCAN+rVV10 left them after a search in PBEsol, and corrected for its size", "program": "VASP 6.6.1, with our DFT code for the band gap and the permittivities, and pydefect 0.10.1 for the correction", "known_error": "Only two deep acceptors' levels were checked, which were 0.06 and 0.13 eV deeper than measured."}, "notes": ["Charges from +1 to −1 were calculated, in a supercell of 60 atoms whose images lie 11.3 Å apart. There, at one mean-value k-point, away from Γ, VASP relaxed eight defect structures with PBEsol, and then, with r²SCAN+rVV10, the best at each charge that the defect held. A relaxation stops, often at its first step in the second functional, once it is predicted to gain under 4 meV more in the first or 8 meV in the second, and that gain is counted. One that runs out of steps may have up to 50 meV left. The size correction (after Kumagai and Oba) uses a static permittivity of 6.4 to 16.7 by axis.", "Only the nearest neighbours are listed, so longer bonds may be left out.", "The remaining notes are on the crystal's structure and ground state.", "The gap in r²SCAN+rVV10 is typically 20 to 30% too narrow, by our tests."], "structure": {"cell": {"a": 6.519, "c": 6.788}, "sites": [["In", "2c", "1/3", "2/3", 0], ["Si", "2e", 0, 0, 0.1677], ["Se", "6k", 0.3362, 0, 0.2608]], "relaxed_in": "r²SCAN+rVV10", "starting_structure": "a calculated one, made by putting other elements into a structure from the Materials Project or the Crystallography Open Database and relaxing it with the learned potential PET-OMat"}, "values": {"host_band_gap_eV": 1.64, "stable_charges": [1, -1], "transition_levels": [{"charges": "+1/-1", "above_valence_band_eV": 1.18, "below_conduction_band_eV": 0.46}]}, "ground_state": {"method": "r²SCAN+rVV10", "program": "our DFT code", "energy_above_hull_meV_per_atom": 0, "magnetic_order": "none"}, "notes_on_the_results": {"notes": ["VASP then ran HSE06 on four of the defect's structures and on the perfect cell, with the atoms held. Those are the states that were stable in r²SCAN or might become so, and the hybrid hasn't tested any other charge. The valence-band top is the perfect cell's highest level, moved by r²SCAN's step from its k-point to the true top, and the gap of 1.6 eV is HSE06's by our DFT code.", "As the Fermi level rises through the gap, the defect's charge goes from +1 to −1. (+1/−1) lies 1.18 eV above the valence-band top and 0.46 eV below the conduction-band bottom. It takes more than one electron at once (negative U), and there the charge 0 lies 0.45 eV higher by a hydrogen-like estimate.", "Counting from the valence-band top, the study from r²SCAN+rVV10's energies, in the same gap, has (+1/−1) at 1.04 eV.", "At a charge of −1, it has 1 Si at 1.71 Å, where Se had 1 Si at 2.28 Å, and lies 0.6 Å off the site. At a charge of +1, it has 2 Si at 1.73 Å, where Se had 1 Si at 2.28 Å, and lies 1.7 Å off the site, and one Se atom has moved 0.8 Å towards the defect's site."]}, "run_times": {"this_property": ["Our DFT code, r²SCAN single point, 2 runs (10 atoms): 7 s (4×4×4 k-mesh) and 15 s (192 k-points) on 4 vCPUs (Intel Xeon).", "Our DFT code, r²SCAN single point with band energies, 4 runs (10 atoms): from 7 s (4×4×4 k-mesh, bands at 15 k-points) to 13 s (4×4×4 k-mesh, bands at 55 k-points) on 4 vCPUs, summing to 40 s.", "Our DFT code, HSE06 single point with band energies (10 atoms, 4×4×4 k-mesh, bands at 3 k-points): 64 s on 16 vCPUs (AMD EPYC).", "Our DFT code, r²SCAN DFPT Γ-point phonons, permittivity and Born charges with their ground state (10 atoms, 4×4×4 k-mesh, 6×6×6 k-mesh for the density and further k-points of its own for the field's response): 80 s on 16 vCPUs (AMD EPYC).", "pydefect, finite-size charge corrections, 21 runs: 2 to 5 s each on 4 vCPUs (AMD EPYC), summing to 75 s.", "Its runs, timed or not, include those on the perfect crystal, and the semilocal search for the defect's structures."]}}